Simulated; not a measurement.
{"formula": "Tl2PtBrCl5", "space_group": "I4mm", "property": "band gap", "method": {"name": "HSE06, without phonons or spin–orbit coupling, but for the values that name the coupling", "program": "dft", "known_error": "We have no test on such crystals, and in our tests on nine compounds of Pd, Pt or Ir without moments, none an oxide, fluoride or chloride, HSE06 missed the measured gap by 0.3 eV on average, either way."}, "notes": ["The change that spin–orbit coupling makes to the gap is from HSE06 made self-consistent with it.", "In our tests on five halides of Tl or Pb, HSE06's gap with the coupling was 0.4 to 1.0 eV narrower than the measured one.", "Coordinates of k are in the reciprocal axes of the conventional cell."], "structure": {"cell": {"a": 6.909, "c": 9.809}, "sites": [["Tl", "4b", 0, 0.5, 0], ["Pt", "2a", 0, 0, 0.2491], ["Br", "2a", 0, 0, 0.4992], ["Cl", "2a", 0, 0, 0.0102], ["Cl", "8c", 0.2382, 0.2382, 0.2498]], "relaxed_in": "r²SCAN+rVV10", "starting_structure": "a calculated one from the Alexandria database"}, "values": {"band_gap_eV": 2.34, "gap_type": "indirect", "valence_top_at": "zone-boundary point k = (0.5, 0.5, 0)", "conduction_bottom_at": "zone-boundary point k = (0, 0, 1)", "least_direct_gap_eV": 2.43, "least_direct_gap_at": "zone-boundary point k = (0.5, 0.5, 0)", "band_gap_with_spin_orbit_eV": 2.3, "least_direct_gap_with_spin_orbit_eV": 2.39}, "ground_state": {"method": "r²SCAN+rVV10", "program": "dft", "energy_above_hull_meV_per_atom": 3, "band_gap_eV": 1.54, "band_gap_with_spin_orbit_eV": 1.44, "magnetic_order": "none"}, "run_times": {"this_property": ["HSE06 single point with band energies, 2 runs (9 atoms): 12 s (16 k-points, bands at 1 k-point) and 34 s (75 k-points, bands at 6 k-points) on 16 vCPUs (Intel Xeon).", "HSE06+SOC single point with band energies (9 atoms, 16 k-points, bands at 1 k-point): 75 s on 16 vCPUs (Intel Xeon).", "Together these used 32 vCPU-minutes."]}}